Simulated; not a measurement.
{"formula": "Li4FeP6O18", "space_group": "P1", "property": "Bader charges", "method": {"name": "r²SCAN+U (U = 2.5 eV on Fe), with Bader's analysis of the density", "program": "our DFT code", "known_error": "In our tests on over 100 crystals, our DFT code's and VASP's mean charges of an element differed by 0.01 e in the median, and by about 0.3 e at most, in perchlorates, where our DFT code's match a calculation with all the electrons."}, "notes": ["Sites are numbered by element in the order of the structure's list, and are given only where an element's atoms differ by 0.05 e or more.", "A Bader charge is not an oxidation state: in a salt it's usually smaller, and in an alloy it also counts how the atoms share the space.", "Our own script averages the atoms' charges, and gives any maximum of the density on a bond between two like atoms of a non-metal or metalloid to those atoms.", "The remaining notes are on the crystal's structure and ground state.", "In our tests on oxides, the gap in r²SCAN with a U missed measured ones by 0.5 eV on average, and was about as often too wide as too narrow.", "r²SCAN+U can choose the wrong magnetic order, or give one to a crystal that really has none."], "caution": "The crystal's structure or ground state is in some doubt; see the notes after the results.", "structure": {"cell": {"a": 7.235, "b": 7.448, "c": 8.367, "alpha": 105.02, "beta": 104.68, "gamma": 112.88}, "sites": [["Li", "1a", 0, 0, 0], ["Li", "1a", 0.0727, 0.5059, 0.5054], ["Li", "1a", 0.2333, 0.9178, 0.7562], ["Li", "1a", 0.8234, 0.5431, 0.7144], ["Fe", "1a", 0.405, 0.3849, 0.0426], ["P", "1a", 0.2938, 0.7718, 0.0702], ["P", "1a", 0.4572, 0.1831, 0.3349], ["P", "1a", 0.5878, 0.8019, 0.6531], ["P", "1a", 0.6625, 0.1283, 0.0911], ["P", "1a", 0.7944, 0.7358, 0.4152], ["P", "1a", 0.9531, 0.1536, 0.6682], ["O", "1a", -0.0014, 0.3606, 0.6578], ["O", "1a", 0.1219, 0.7824, 0.935], ["O", "1a", 0.1182, 0.1389, 0.8088], ["O", "1a", 0.2588, 0.5626, 0.0719], ["O", "1a", 0.3061, 0.2192, 0.2029], ["O", "1a", 0.3509, 0.9274, 0.2714], ["O", "1a", 0.3616, 0.7539, 0.632], ["O", "1a", 0.521, 0.8804, 0.0492], ["O", "1a", 0.5229, 0.1788, 0.9616], ["O", "1a", 0.5295, 0.291, 0.5304], ["O", "1a", 0.5798, 0.6869, 0.4577], ["O", "1a", 0.675, 0.2371, 0.29], ["O", "1a", 0.7214, 0.63, 0.2175], ["O", "1a", 0.7214, 0.7588, 0.7893], ["O", "1a", 0.7228, 0.0487, 0.6839], ["O", "1a", 0.8834, 0.1753, 0.1037], ["O", "1a", 0.9058, 0.9893, 0.4739], ["O", "1a", 0.9426, 0.6899, 0.5393]], "relaxed_in": "r²SCAN+U (U = 2.5 eV on Fe)", "starting_structure": "a calculated one from the Alexandria database"}, "values": {"mean_charges_e": {"Li": 0.92, "Fe": 1.56, "P": 3.86, "O": -1.58}, "charges_of_unlike_sites_e": {"O1": -1.58, "O2": -1.59, "O3": -1.58, "O4": -1.52, "O5": -1.56, "O6": -1.59, "O7": -1.59, "O8": -1.61, "O9": -1.56, "O10": -1.55, "O11": -1.6, "O12": -1.61, "O13": -1.53, "O14": -1.58, "O15": -1.6, "O16": -1.55, "O17": -1.6, "O18": -1.6}, "mean_basin_volumes_Å3": {"Li": 3.5, "Fe": 11.5, "P": 2.9, "O": 16.7}}, "ground_state": {"method": "r²SCAN+U", "program": "our DFT code", "energy_above_hull_meV_per_atom": 52, "magnetic_order": "ferromagnetic", "kind_of_order_is_decided_in_this_method": false}, "notes_on_the_results": {"notes": ["The basins leave out 7% of the cell, where the density is under 0.001 electrons per bohr³.", "The remaining notes are on the crystal's structure and ground state.", "Started from a learned potential's guess instead, DFT relaxes the crystal into another form, with space group P1 and 12.32 Å³ per atom, which is 11 meV per atom lower, and which the energy above the hull doesn't count.", "The magnetic order is undecided, since the lowest states are too close to rank with confidence. The spins lie 7.2 Å or more apart and hardly couple, so they would be paramagnetic at all but the lowest temperatures."]}, "run_times": {"this_property": ["Our DFT code, r²SCAN+U single point with Bader charges (29 atoms, 128 k-points, spin-polarised): 2.2 min on 16 vCPUs (Intel Xeon)."]}}